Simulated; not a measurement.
{"material": "amorphous SiO₂/largely crystalline HfO₂ with an oxide layer of 75% Zr and 25% Ce", "family": "dipole layers between amorphous silica and largely crystalline hafnia", "design": {"dopant": "Ce", "codopant": "Zr", "share": 75}, "added_cations_1e14_per_cm2": {"Ce": 1.81, "Zr": 5.44}, "method": "Learned potentials made this structure. NEP89 quenched the two films, and PET-MAD relaxed them, and then, with every mass set to 25 u, melted the middle of the stack at 5000 K, held it at 3200 K for 4.5 ps, cooled it to 1400 K in 9 ps and then to 100 K, and relaxed it. r²SCAN at 500 eV (PAW, Γ point, dipole correction) then relaxed it for up to 12 steps, towards 0.12 eV/Å. Atoms tagged 0 stayed where the potentials put them, and those tagged 2 moved as one body. The undoped stacks' and crystalline oxides' values were calculated beforehand in the DFT code, with the same PAW files. A threshold shift is the vacuum step of a blank, which is the same stack with a layer of HfO₂, less this stack's.", "check_against_measurements": "This method missed its check: for six elements, differences between mean shifts were 0.32 V off, where 0.25 was allowed and predicting no change gives 0.44. That supports a large change's direction, and not its size. The other quantities are unchecked. No measured shift was compared for Ce. No measured shift was compared for Zr.", "limits": "There is no silicon channel, gate metal or fixed charge, and the layer was put at the interface by hand. The potentials have no explicit long-range electrostatics. PET-MAD's energies favour large dipoles more than r²SCAN's do, so it probably exaggerates differences between layers. The slab's free faces can set its gap. The melt's height is fixed by an assumed volume for each oxide, which the added thickness mostly repeats.", "note": "This is one small glass. Its step scatters from glass to glass by 0.6 to 1.2 V, depending on the layer, so only the mean of many is a prediction. A state's shares are as the DFT code divides it among the atoms, and another division would give other shares.", "zero_of_the_shifts": "The blank only adds HfO₂ to HfO₂, which should shift nothing, yet its vacuum step lies 0.26 ± 0.05 V from that of the stack with no layer, for an unknown cause. So the zero of these shifts is unsure by about that much, and those from the blank were mostly more negative than the measured ones.", "threshold_shift_of_all_cells_V": {"mean": -0.289, "standard_error": 0.06, "cells": 124, "mean_from_the_stack_with_no_layer": -0.02}, "r2SCAN": {"vacuum_step_hafnia_less_silica_eV": -1.759, "slab_gap_eV": 1.537, "highest_filled_state_shares": {"Si": 0.0, "O": 0.94, "Hf": 0.06, "Ce": 0.01, "Zr": 0.0}, "lowest_empty_state_shares": {"Si": 0.0, "O": 0.04, "Hf": 0.0, "Ce": 0.96, "Zr": 0.0}, "threshold_shift_V": 0.065, "largest_force_left_eV_per_angstrom": 0.529, "dopants": {"Ce": {"effective_coordination_number": 4.61, "oxygen_bond_angstrom": 2.196, "share_of_its_oxygens_on_Si": 0.38, "share_of_its_oxygens_on_Hf": 0.38}, "Zr": {"effective_coordination_number": 4.96, "oxygen_bond_angstrom": 2.049, "share_of_its_oxygens_on_Si": 0.46, "share_of_its_oxygens_on_Hf": 0.38}}, "Si_O_Si_bridges": 41, "oxygens_on_one_Si": 14, "O_O_bonds": 0}, "structure_from_the_learned_potentials": {"cell_angstrom": [10.5, 10.5, 30.0], "elements": "Si O O O O O Si O O O O O Si Si O Si O O O Si O O O Si O Si Si Si O O Si Si O Si Si Si O O O Si Si O Si O O Si O O O O O Si O Si O O O O Si O Si O Si O O O O O O O O O O O O O O O Hf Hf O O O O O Hf Hf Hf Hf O O O O O O O Hf O Hf Hf O Hf O Hf Hf O O O O O Hf O O O O O O Hf O O O Hf O O Hf Hf O Hf O O Hf O Hf Hf O Hf O O O O O O Hf Hf Ce O O O Zr O Zr O O O Ce O Zr O O Zr O O O O Zr O O Zr", "tags": "110111110011111110000100100001110110001000001000001010101010001011100111111222121221212111212211212222212221112112122112121111122212212211122211111111111111111111111111", "positions_angstrom": [[10.36, 3.039, 11.642], [2.389, 8.672, 13.42], [5.498, 1.942, 8.059], [5.59, 8.584, 12.188], [5.058, 1.18, 12.387], [3.768, 7.579, 10.415], [2.545, 6.798, 9.694], [2.419, 0.744, 14.374], [8.62, 5.064, 6.959], [3.021, 6.167, 8.265], [2.489, 0.313, 11.878], [9.292, 4.23, 11.416], [5.004, 8.606, 10.706], [5.394, 4.543, 12.343], [3.992, 4.043, 11.699], [9.726, 0.953, 13.841], [6.608, 4.445, 11.257], [2.45, 4.68, 6.056], [6.457, 4.384, 8.288], [3.416, 8.642, 6.52], [3.221, 0.674, 7.699], [8.228, 5.754, 9.537], [1.993, 8.897, 7.316], [6.089, 3.212, 7.236], [7.034, 5.848, 14.898], [8.752, 9.887, 7.581], [2.376, 6.126, 6.75], [6.188, 8.374, 8.071], [5.011, 3.895, 6.233], [3.698, 1.875, 10.165], [2.498, 4.651, 11.901], [3.94, 0.757, 11.306], [9.232, 0.253, 6.282], [8.04, 5.236, 11.066], [4.44, 4.177, 17.177], [0.744, 7.982, 7.842], [3.233, 3.182, 8.052], [9.786, 8.64, 7.754], [1.185, 7.65, 9.379], [7.53, 5.58, 8.075], [8.826, 3.444, 6.86], [0.48, 1.343, 7.899], [0.002, 1.269, 6.339], [3.533, 9.895, 5.49], [2.098, 5.671, 10.728], [3.462, 3.5, 6.452], [7.404, 2.807, 6.389], [4.726, 8.61, 7.453], [8.807, 0.345, 8.9], [3.287, 2.171, 5.545], [5.567, 0.911, 15.314], [3.953, 1.818, 8.6], [8.971, 7.092, 18.632], [2.821, 0.724, 6.092], [10.118, 1.39, 15.398], [9.991, 2.781, 5.932], [2.829, 1.591, 16.941], [9.069, 2.975, 8.402], [6.92, 4.348, 15.503], [6.768, 6.92, 7.653], [9.789, 1.638, 8.959], [0.836, 6.633, 6.912], [1.876, 10.194, 13.254], [7.237, 9.408, 7.407], [4.471, 10.07, 10.349], [10.249, 1.928, 10.466], [7.678, 1.862, 17.284], [3.229, 7.18, 5.839], [1.272, 0.677, 5.578], [6.88, 7.99, 17.28], [6.124, 1.729, 20.678], [6.211, 8.35, 9.669], [3.073, 4.208, 16.312], [8.91, 5.297, 20.743], [8.919, 1.82, 20.842], [10.043, 5.348, 24.461], [1.986, 5.354, 24.5], [7.554, 3.606, 22.692], [2.3, 1.882, 19.013], [0.838, 0.098, 24.081], [8.733, 10.455, 19.005], [10.08, 3.597, 22.504], [1.987, 8.847, 24.501], [5.155, 7.732, 14.793], [4.788, 5.36, 24.442], [10.249, 0.124, 20.369], [3.418, 8.852, 22.966], [0.028, 3.702, 20.339], [8.344, 7.0, 16.151], [3.623, 0.18, 18.963], [4.789, 1.859, 24.444], [0.926, 8.888, 20.655], [10.08, 7.1, 22.504], [4.829, 7.104, 22.484], [0.921, 1.862, 20.563], [3.941, 7.759, 18.708], [8.671, 5.355, 22.988], [4.226, 3.139, 18.461], [8.67, 1.856, 22.988], [0.838, 7.1, 24.083], [7.556, 7.107, 22.693], [6.079, 0.108, 24.076], [4.788, 8.857, 24.44], [2.308, 8.99, 19.176], [0.84, 3.599, 24.083], [2.3, 0.1, 22.683], [4.828, 3.603, 22.488], [9.21, 3.462, 18.723], [8.119, 8.163, 14.639], [4.079, 5.311, 20.759], [6.08, 3.606, 24.075], [0.921, 5.46, 20.59], [8.164, 0.701, 13.564], [7.228, 5.357, 24.505], [3.575, 1.973, 20.766], [2.302, 3.603, 22.686], [10.043, 8.856, 24.46], [7.596, 8.725, 19.158], [0.425, 3.887, 16.094], [1.99, 1.849, 24.5], [6.612, 6.618, 19.67], [6.08, 7.107, 24.073], [6.662, 3.755, 19.399], [4.914, 5.639, 17.608], [4.86, 7.158, 20.378], [7.903, 5.248, 19.003], [2.958, 6.859, 15.882], [3.419, 1.852, 22.969], [7.23, 1.859, 24.51], [7.552, 0.109, 22.694], [4.948, 3.482, 20.403], [7.228, 8.859, 24.506], [3.418, 5.355, 22.968], [5.01, 0.074, 20.398], [2.3, 7.102, 22.681], [8.67, 8.858, 22.987], [8.889, 8.698, 20.815], [1.402, 3.644, 18.73], [5.64, 3.648, 16.217], [4.827, 0.106, 22.487], [10.048, 1.849, 24.457], [10.078, 0.096, 22.501], [10.387, 7.113, 20.313], [7.613, 1.767, 19.251], [1.367, 5.712, 17.096], [7.902, 3.188, 14.932], [3.974, 9.375, 16.696], [1.411, 3.474, 11.777], [4.804, 7.548, 16.786], [2.425, 5.354, 13.36], [3.411, 7.062, 13.943], [7.934, 4.867, 16.862], [5.099, 6.052, 12.872], [7.956, 6.472, 12.092], [1.886, 2.554, 15.237], [1.212, 7.371, 18.626], [9.15, 2.848, 16.541], [5.834, 3.651, 13.632], [10.281, 6.614, 16.157], [6.75, 7.429, 13.374], [0.239, 10.288, 13.313], [6.162, 0.154, 18.61], [3.584, 8.891, 20.877], [6.138, 8.904, 20.532], [6.405, 1.664, 13.78], [1.104, 0.139, 18.762], [10.153, 2.344, 13.086], [4.68, 0.582, 17.046]]}, "structure_after_r2SCAN": {"cell_angstrom": [10.5, 10.5, 30.0], "elements": "Si O O O O O Si O O O O O Si Si O Si O O O Si O O O Si O Si Si Si O O Si Si O Si Si Si O O O Si Si O Si O O Si O O O O O Si O Si O O O O Si O Si O Si O O O O O O O O O O O O O O O Hf Hf O O O O O Hf Hf Hf Hf O O O O O O O Hf O Hf Hf O Hf O Hf Hf O O O O O Hf O O O O O O Hf O O O Hf O O Hf Hf O Hf O O Hf O Hf Hf O Hf O O O O O O Hf Hf Ce O O O Zr O Zr O O O Ce O Zr O O Zr O O O O Zr O O Zr", "tags": "110111110011111110000100100001110110001000001000001010101010001011100111111222121221212111212211212222212221112112122112121111122212212211122211111111111111111111111111", "positions_angstrom": [[10.218, 2.959, 11.692], [2.363, 8.678, 13.354], [5.498, 1.942, 8.059], [5.534, 8.455, 12.239], [4.968, 1.055, 12.412], [3.739, 7.337, 10.527], [2.489, 6.686, 9.707], [2.393, 0.617, 14.482], [8.62, 5.064, 6.959], [3.021, 6.167, 8.265], [2.334, 0.452, 11.957], [9.159, 4.138, 11.418], [4.908, 8.471, 10.762], [5.241, 4.473, 12.333], [3.826, 3.94, 11.778], [9.549, 0.816, 13.896], [6.486, 4.346, 11.298], [2.45, 4.68, 6.056], [6.457, 4.384, 8.288], [3.416, 8.642, 6.52], [3.221, 0.674, 7.699], [8.146, 5.73, 9.582], [1.993, 8.897, 7.316], [6.089, 3.212, 7.236], [6.945, 5.626, 14.914], [8.752, 9.887, 7.581], [2.376, 6.126, 6.75], [6.188, 8.374, 8.071], [5.011, 3.895, 6.233], [3.74, 1.796, 10.17], [2.335, 4.606, 11.908], [3.817, 0.683, 11.337], [9.232, 0.253, 6.282], [7.927, 5.159, 11.087], [4.229, 3.939, 17.217], [0.744, 7.982, 7.842], [3.233, 3.182, 8.052], [9.786, 8.64, 7.754], [1.185, 7.621, 9.384], [7.53, 5.58, 8.075], [8.826, 3.444, 6.86], [0.48, 1.343, 7.899], [0.002, 1.269, 6.339], [3.533, 9.895, 5.49], [1.972, 5.448, 10.591], [3.462, 3.5, 6.452], [7.404, 2.807, 6.389], [4.726, 8.61, 7.453], [8.807, 0.345, 8.9], [3.287, 2.171, 5.545], [5.363, 0.799, 15.392], [3.953, 1.818, 8.6], [8.785, 6.828, 18.725], [2.821, 0.724, 6.092], [9.908, 1.337, 15.421], [9.991, 2.781, 5.932], [2.469, 1.333, 17.044], [9.069, 2.975, 8.402], [6.495, 4.086, 15.089], [6.768, 6.92, 7.653], [9.789, 1.638, 8.959], [0.836, 6.633, 6.912], [1.804, 10.182, 13.293], [7.237, 9.408, 7.407], [4.181, 9.871, 10.483], [10.275, 1.918, 10.458], [7.596, 1.6, 17.343], [3.229, 7.18, 5.839], [1.272, 0.677, 5.578], [6.681, 7.694, 17.37], [5.87, 1.497, 20.79], [6.111, 8.377, 9.676], [2.883, 3.925, 16.303], [8.692, 5.048, 20.839], [8.639, 1.538, 20.908], [9.778, 5.075, 24.536], [1.721, 5.081, 24.576], [7.29, 3.333, 22.768], [1.996, 1.593, 19.123], [0.573, -0.175, 24.156], [8.399, 10.166, 19.117], [9.816, 3.324, 22.579], [1.723, 8.574, 24.576], [5.084, 7.562, 14.878], [4.523, 5.087, 24.518], [9.946, -0.158, 20.452], [3.154, 8.579, 23.041], [-0.196, 3.451, 20.452], [8.222, 6.742, 16.278], [3.323, -0.097, 19.021], [4.525, 1.586, 24.519], [0.669, 8.617, 20.767], [9.815, 6.827, 22.58], [4.564, 6.831, 22.559], [0.641, 1.573, 20.667], [3.695, 7.562, 18.754], [8.406, 5.082, 23.064], [4.061, 2.822, 18.438], [8.406, 1.582, 23.063], [0.574, 6.827, 24.158], [7.292, 6.834, 22.768], [5.814, -0.165, 24.151], [4.523, 8.584, 24.515], [2.037, 8.735, 19.292], [0.575, 3.326, 24.158], [2.035, -0.173, 22.758], [4.563, 3.33, 22.563], [8.99, 3.246, 18.841], [8.01, 7.962, 14.784], [3.846, 5.046, 20.819], [5.816, 3.334, 24.151], [0.711, 5.194, 20.749], [8.011, 0.383, 13.682], [6.963, 5.084, 24.58], [3.317, 1.716, 20.814], [2.038, 3.33, 22.761], [9.779, 8.583, 24.535], [7.385, 8.382, 19.262], [0.231, 3.722, 16.281], [1.725, 1.576, 24.576], [6.378, 6.364, 19.761], [5.816, 6.834, 24.148], [6.408, 3.515, 19.445], [4.486, 5.419, 17.746], [4.602, 6.899, 20.427], [7.694, 4.984, 19.089], [2.821, 6.697, 15.849], [3.155, 1.579, 23.044], [6.966, 1.586, 24.586], [7.288, -0.164, 22.769], [4.695, 3.218, 20.452], [6.963, 8.586, 24.582], [3.154, 5.082, 23.043], [4.74, -0.147, 20.455], [2.035, 6.83, 22.756], [8.406, 8.585, 23.062], [8.643, 8.406, 20.911], [1.213, 3.394, 18.879], [5.471, 3.59, 16.234], [4.562, -0.168, 22.562], [9.783, 1.576, 24.532], [9.814, -0.177, 22.577], [10.167, 6.823, 20.438], [7.347, 1.525, 19.306], [1.279, 5.552, 17.138], [7.629, 2.944, 14.915], [3.834, 9.169, 16.705], [1.226, 3.442, 12.038], [4.619, 7.344, 16.862], [2.295, 5.482, 13.249], [3.339, 7.056, 13.932], [7.897, 4.724, 17.001], [5.011, 5.949, 12.921], [7.859, 6.356, 12.154], [1.586, 2.323, 15.37], [1.003, 7.068, 18.744], [8.839, 2.846, 16.638], [5.649, 3.558, 13.679], [10.187, 6.453, 16.228], [6.688, 7.306, 13.467], [0.167, 10.236, 13.401], [5.81, 0.132, 18.637], [3.329, 8.624, 20.953], [5.862, 8.688, 20.512], [6.285, 1.382, 13.863], [0.792, -0.151, 18.857], [9.812, 2.185, 13.043], [4.389, 0.412, 17.117]]}, "run_times": ["melt and quench of 2 cells with the learned potential PET-MAD, 64 runs (168 atoms): 2,177 to 7,781 s each on 4 vCPUs (AMD EPYC, Intel Xeon).", "r²SCAN relaxation, 128 runs (168 atoms): 385 to 3,536 s each on 16 vCPUs (AMD EPYC, Intel Xeon).", "HSE06 single point, 4 runs (168 atoms): 550 to 2,776 s each on 16 vCPUs (AMD EPYC, Intel Xeon)."]}